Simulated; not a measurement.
{"formula": "KNa2YSi6O15", "space_group": "Imma", "property": "point defect", "of": {"defect": "P on Si's site", "site": ["Si", "8h", 0, 0.15, 0.7154]}, "method": {"name": "r²SCAN supercell at one k-point, searched from several starting structures in PBEsol, corrected for its size, and set against HSE06's band edges", "program": "VASP 6.6.1, with our DFT code for the band edges and the permittivity, and pydefect 0.10.1 for the correction"}, "notes": ["The remaining notes are on the crystal's structure and ground state.", "The gap in r²SCAN is typically 20 to 30% too narrow, by our tests."], "caution": "Some of these results are doubtful; see the notes after them.", "structure": {"cell": {"a": 8.567, "b": 14.973, "c": 10.611}, "sites": [["K", "4e", 0, 0.25, 0.1803], ["Na", "8g", 0.25, 0.508, 0.25], ["Y", "4a", 0, 0, 0], ["Si", "8h", 0, 0.15, 0.7154], ["Si", "16j", 0.1722, 0.1456, 0.4686], ["O", "4e", 0, 0.25, 0.7749], ["O", "8h", 0, 0.0724, 0.8163], ["O", "8h", 0, 0.1202, 0.408], ["O", "8i", 0.2043, 0.25, 0.429], ["O", "16j", 0.1526, 0.1391, 0.6218], ["O", "16j", 0.1906, 0.0862, 0.0847]], "relaxed_in": "r²SCAN", "starting_structure": "a calculated one from the Materials Project"}, "values": {"host_band_gap_eV": 6.71, "stable_charges": null, "transition_levels": [{"charges": "+1/0", "above_valence_band_eV": null, "below_conduction_band_eV": null}, {"charges": "0/-1", "above_valence_band_eV": null, "below_conduction_band_eV": null}], "formation_energy_with_fermi_level_at_valence_band_top_eV": {"+1": -2.92, "0": null, "-1": 7.61}, "formation_energy_with_fermi_level_in_mid_gap_eV": 0.43, "growth_for_these_energies": {"favours_the_defect": "most", "chemical_potentials_from_elements_at_0_K_eV": {"P": -0.04, "Si": -1.74}, "in_equilibrium_with": ["solid KP₁₅ from the Materials Project", "solid SiO₂ from the Materials Project", "solid YPO₄ from the Materials Project", "solid K₃Y(PO₄)₂ (structure by analogy)", "solid Na₃Y(PO₄)₂ (structure by analogy)"]}, "unpaired_electrons": {"+1": 0, "0": 1, "-1": 0}}, "ground_state": {"method": "r²SCAN", "program": "our DFT code", "energy_above_hull_meV_per_atom": 0, "magnetic_order": "none"}, "notes_on_the_results": {"notes": ["Charges from +1 to −1 were calculated, in a supercell of 100 atoms whose images lie 10.1 Å apart. There, at one mean-value k-point, away from Γ, VASP relaxed 13 defect structures with PBEsol, and then, with r²SCAN, the best at each charge that the defect held. A relaxation stops, often at its first step in the second functional, once it is predicted to gain under 4 meV more in the first or 8 meV in the second, and that gain is counted. One that runs out of steps may have up to 50 meV left. The size correction (after Kumagai and Oba) uses a static permittivity of 5.8 to 7.6 by axis. Of two sites it is on the one that is lowest at a charge of +1, by 0.01 eV in PBEsol. Its other charges were started only there, and on another site its levels may differ.", "Aligned by the mean electrostatic potential, HSE06's valence-band top lies 0.84 eV below r²SCAN's, and its conduction-band bottom 0.28 eV above r²SCAN's, whose gap is 5.60 eV with the supercell's settings. Unless it is said below, a deep level stays put while those edges move, so its depth changes by that edge's shift.", "The charges' crossing (+1/−1) lies 5.27 eV above the valence-band top.", "At a charge of +1, it has 4 O at 1.49 to 1.57 Å, where Si had 4 O at 1.58 to 1.65 Å. At a charge of −1, it has 3 O at 1.56 to 1.70 Å, where Si had 4 O at 1.58 to 1.65 Å (of which 1 O is now 2.82 Å away), and lies 0.3 Å off the site, and one O atom has moved 1.4 Å away from the defect's site. At a charge of 0 the defect has the localised electron. 34% of its orbital is on one P, with 49% in all on two O nearby. The P's 4 bonds to O, of 1.49 to 1.57 Å, lengthen by between 0.04 and 0.19 Å. At one O, the angle between its two bonds closes from 137° to 119°.", "The following capture's numbers are only for information, and aren't settled, since the energy of one of its two charges isn't. At a charge of 0 the defect can capture a hole from the valence-band top, which frees 4.92 eV. The atoms then move, by 4.1 amu^½ Å in mass-weighted distance, and give 3.47 eV to phonons, so the emission peaks at 1.45 eV. Of that relaxation, 0.43 eV is the correction for the cell's size, mostly for the ions' polarisation beyond it. The motion and its forces are only those within the cell. By the forces that set off that motion, the phonons' mean energy is 62 meV, and so the Huang–Rhys factor is 56. That makes the band 1.09 eV wide at half its height in the cold, and 1.20 eV at 300 K. The two states' parabolas cross 0.15 eV up, which is the classical barrier to capture without light. Any error in HSE06's gap passes into these energies.", "At a charge of 0 the electron is loosely trapped. In our tests such ones came out up to 1.1 eV deeper than in HSE06, so that charge's energy and levels aren't settled.", "These numbers aren't settled, and are only for information. The charges that came out stable are +1, 0 and −1. With the Fermi level at the valence-band top, the formation energy came out at 1.99 eV at a charge of 0. A localised carrier's energy is from an orbital of the distorted cell without it, and moves with its band edge from r²SCAN to HSE06. Counted from the valence-band top, the runs put the level (+1/0) at 4.92 eV and the level (0/−1) at 5.62 eV.", "O₂ is taken as no richer than at 1000 K and 1 bar, and all else is at 0 K. With the Fermi level less than 2.92 eV above the valence-band top its energy is below zero, so it would form until it had pushed the Fermi level back.", "Only the nearest neighbours are listed, so longer bonds may be left out. HSE06 often makes so wide a gap too narrow, by a few tenths of an eV or, in the widest, by over 2 eV, so levels may lie further from one edge or both than is given, and one just inside the true gap may be missed. The edges' error also passes into the formation energies of charged states, and of those with a shallow or localised carrier."], "on_the_method": {"known_error": "Twenty donors' levels were 0.15 eV from measured ones on average, but the seven deeper than 0.1 eV were 0.4 off and the worst 1.4; formation energies were 0.5 eV off for Schottky and Frenkel pairs, nearly all in halides, and a like calculation of neutral oxygen vacancies was 0.8 eV off."}}, "run_times": {"this_property": ["Our DFT code, r²SCAN single point (50 atoms, 16 k-points): 23 s on 4 vCPUs (AMD EPYC).", "Our DFT code, HSE06 single point with band energies (50 atoms, 16 k-points, bands at 2 k-points): 3.1 min on 32 vCPUs (AMD EPYC).", "Our DFT code, r²SCAN single point with band energies (50 atoms, 36 k-points, bands at 4 k-points): 26 s on 16 vCPUs (AMD EPYC).", "Our DFT code, r²SCAN DFPT Γ-point phonons, permittivity and Born charges with their ground state (50 atoms, 16 k-points, further k-points of its own for the field's response): 2.2 min on 16 vCPUs (AMD EPYC).", "pydefect, finite-size charge corrections, 19 runs: 2 to 5 s each on 4 vCPUs, summing to 56 s.", "Its runs, timed or not, include those on the perfect crystal, and any on an element, but not those behind its hull of competing phases."]}}